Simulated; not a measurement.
{"formula": "C12H14FeN2O2S2", "space_group": "P-1", "property": "band gap", "method": {"name": "HSE06, without phonons or spin–orbit coupling, but for the values that name the coupling", "program": "dft", "known_error": ""}, "notes": ["If this gap lies between the filled and the empty d levels of Fe, HSE06 may overstate it, since in pyrite it sets such levels over 1 eV farther apart than GW does (Zhang and Jiang, 2021, Front. Chem. 9, 747972).", "Coordinates of k are in the reciprocal axes of the conventional cell."], "structure": {"cell": {"a": 7.009, "b": 7.359, "c": 13.428, "alpha": 90.08, "beta": 95.41, "gamma": 109.66}, "sites": [["N", "2i", 0.1604, 0.0462, 0.172], ["N", "2i", 0.1783, 0.2672, 0.3351], ["H", "2i", 0.0217, 0.6925, -0.0064], ["H", "2i", -0.0054, 0.5237, 0.2258], ["H", "2i", 0.1011, 0.751, 0.7449], ["H", "2i", 0.0628, 0.467, 0.4], ["H", "2i", 0.1237, 0.9279, 0.656], ["H", "2i", 0.092, 0.1685, 0.4775], ["H", "2i", 0.1194, 0.8887, 0.3776], ["H", "2i", 0.2155, 0.7198, 0.2671], ["H", "2i", 0.2926, 0.9401, 0.4878], ["H", "2i", 0.3181, 0.3592, 0.9457], ["H", "2i", 0.3228, 0.9515, 0.0747], ["H", "2i", 0.3409, 0.1526, 0.8037], ["H", "2i", 0.3294, 0.5494, 0.3929], ["H", "2i", 0.3561, 0.2891, 0.4721], ["Fe", "2i", 0.3928, 0.2652, 0.2412], ["C", "2i", 0.0057, 0.7817, 0.0541], ["C", "2i", 0.0216, 0.9848, 0.7939], ["C", "2i", 0.028, 0.8498, 0.7126], ["C", "2i", 0.1732, 0.928, 0.0983], ["C", "2i", 0.1831, 0.2468, 0.9121], ["C", "2i", 0.155, 0.5634, 0.2544], ["C", "2i", 0.1966, 0.1304, 0.8338], ["C", "2i", 0.1824, 0.4694, 0.3522], ["C", "2i", 0.2197, 0.1848, 0.4328], ["C", "2i", 0.2555, -0.0032, 0.416], ["C", "2i", 0.4119, 0.5539, 0.6905], ["C", "2i", 0.4449, 0.7397, 0.8481], ["O", "2i", 0.2797, 0.4367, 0.6452], ["O", "2i", 0.3379, 0.7408, 0.908], ["S", "2i", 0.2934, 0.4992, 0.1589], ["S", "2i", 0.4719, 0.0418, 0.343]], "relaxed_in": "r²SCAN+rVV10", "starting_structure": "a measured one from the Crystallography Open Database"}, "values": {"band_gap_eV": 3.21, "gap_type": "indirect, but nearly direct", "valence_top_at": "Γ", "conduction_bottom_at": "zone-boundary point k = (0.5, 0, −0.5)", "least_direct_gap_eV": 3.23, "least_direct_gap_at": "zone-boundary point k = (0.5, 0, 0)", "band_gap_with_spin_orbit_eV": 3.21}, "ground_state": {"method": "r²SCAN+rVV10", "program": "dft", "energy_above_hull_meV_per_atom": 211, "band_gap_eV": 2.08, "magnetic_order": "none"}, "notes_on_the_results": {"notes": ["Spin–orbit coupling doesn't change the gap in r²SCAN on this structure, and so is taken not to change HSE06's.", "The remaining notes are on the crystal's structure and ground state.", "Its volume ends 6% smaller than in the measured structure from which it began. The calculation leaves out thermal and zero-point expansion."]}, "run_times": {"this_property": ["HSE06 single point with band energies (66 atoms, 18 k-points, bands at 7 k-points): 50 s on 32 vCPUs (Intel Xeon).", "r²SCAN single point, 2 runs (66 atoms): 10 s (18 k-points) and 44 s (80 k-points) on 16 vCPUs (Intel Xeon).", "r²SCAN single point with band energies, 2 runs (66 atoms, 18 k-points): 25 s (bands at 45 k-points) and 42 s (bands at 87 k-points) on 16 vCPUs (Intel Xeon).", "r²SCAN+SOC single point with band energies (66 atoms, 18 k-points, with a search for the band edges over many further k-points): 79 s on 16 vCPUs (Intel Xeon).", "Together these used 80 vCPU-minutes.", "Of these, the runs added for a study of the band edges with spin–orbit coupling (methods run: r²SCAN, r²SCAN+SOC) used 53 vCPU-minutes.", "A calculation may also rest on runs that weren't added for it."]}}